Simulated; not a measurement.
{"formula": "Ag4ZnF7", "space_group": "C2/m", "property": "magnetic ground state among collinear orders", "method": {"name": "r²SCAN", "program": "dft", "known_error": "On oxides and halides that come out as metals without a U in our tests, it told rightly whether a magnet has a net moment or is an antiferromagnet in 25 of 44, and gave moments to 32 of 38 that have no magnetic order. Its competing phases and elements may have used one too. Put on one zero, their energies agreed within 0.13 meV per atom in nine of ten, but about one magnetic run in fifty ended in another state."}, "notes": ["The moments are spins alone, and a site's is that within a sphere whose radius is about 0.4 of its atom's shortest bond.", "A label such as Ag1 counts that element's sites, in the structure's order.", "Without a U, r²SCAN can turn an insulating oxide or halide with moments into a metal.", "r²SCAN can give a metal moments that are too large, or that the real one lacks, and can choose the wrong order."], "caution": "Some of these results are doubtful; see the notes after them.", "values": {"magnetic_order": "ferromagnetic", "kind_of_order_is_decided_in_this_method": false, "net_moment_μB_per_formula_unit": 0.99, "magnetisation_T": 0.072, "site_moments_μB": {"Ag1": 0.17, "Ag2": 0.15, "F3": 0.06, "F4": 0.08}, "spin_polarisation_at_fermi_level_percent": -81, "list_of_orders": [{"order": "parallel spins", "energy_meV_per_magnetic_atom": 0}, {"order": "spins opposed in all of the Ag1–Ag2 pairs at 3.21 Å, all of the Ag1–Ag1 pairs at 4.09 Å and all at 5.92 Å", "energy_meV_per_magnetic_atom": 0.2}, {"order": "spins opposed in none of the Ag1–Ag1 pairs at 4.09 Å and all at 5.92 Å (0.2 μB on only half of the Ag)", "energy_meV_per_magnetic_atom": 4.5}]}, "structure": {"cell": {"a": 16.028, "b": 3.807, "c": 5.441, "beta": 105.18}, "sites": [["Ag", "4i", 0.3088, 0, 0.8334], ["Ag", "4i", 0.4113, 0, 0.3988], ["Zn", "2a", 0, 0, 0], ["F", "2b", 0, 0.5, 0], ["F", "4i", 0.0701, 0, 0.3663], ["F", "4i", 0.1183, 0, -0.0924], ["F", "4i", 0.2636, 0, 0.3033]], "relaxed_in": "r²SCAN", "starting_structure": "a calculated one from the Alexandria database"}, "ground_state": {"method": "r²SCAN", "program": "dft", "energy_above_hull_meV_per_atom": 47}, "notes_on_the_results": {"notes": ["By their coarse meshes of k-points, the list's energies can be several meV off.", "The polarisation is averaged over about 0.1 eV, and is negative since it favours the minority spin.", "The crystal's relaxation moved far from the starting structure.", "The magnetic order is undecided, since the lowest states are too close to rank with confidence. One of them has opposed spins and no net moment, and the values are for another. The pairs that F bridges at over 140° are Ag–F–Ag at 4.90 Å (161°).", "No state is clearly lower than this one, of those found from 32 collinear starts. The list's distances and energies, per Ag, are from rougher runs with fewer k-points, on the structure relaxed from parallel spins. With the full k-points, and relaxed only where that promised a gain, the best other state lies 0.2 meV per Ag higher. The list leaves out further states, from +4.6 up. One rougher run, whose opposed spins are slight within the atomic spheres, ended 3.9 meV per Ag above parallel spins, and isn't counted among the other states.", "The ground state's Fermi level lies about 0.3 eV below a gap of about 1.1 eV, with 1 hole between them for every 12 atoms. The majority spin has a gap of 1.45 eV, with the Fermi level within 0.05 eV of its lower edge."]}}